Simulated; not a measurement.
{"formula": "Mg6SnO8", "space_group": "Fm-3m", "property": "relaxed structure and formation energy", "method": {"name": "r²SCAN", "program": "dft", "known_error": "On oxides and halides in our tests, it missed measured formation enthalpies by 0.07 eV per atom and volumes by 1% on average. Its competing phases and elements may have used any of our builds. Put on one zero, their energies agreed within 0.13 meV per atom in nine of ten, but about one magnetic run in fifty ended in another state."}, "notes": ["A learned potential took the relaxation's first steps, and DFT finished it. No distortion of lower symmetry was looked for, except any that an order of spins or orbitals brings, so the crystal may be unstable against one.", "The values with spin–orbit coupling rest on a further run, with no atom moved. All the others leave it out.", "The hull is built from a list of measured and predicted phases of these elements, in the same method. Most of those were relaxed by a learned potential and then loosely by DFT, which in a few left the potential's cell as it was.", "A label such as O1 counts that element's sites, in the structure's order.", "The formation energy is relative to hcp Mg, grey Sn and O₂ molecules.", "Our list of phases has no other structure of this formula, so none was compared.", "The gap in r²SCAN is typically 20 to 30% too narrow, by our tests."], "values": {"formation_energy_eV_per_atom": -2.693, "energy_above_hull_meV_per_atom": 64, "cohesive_energy_eV_per_atom": 5.11, "band_gap_eV": 4.66, "gap_is_direct": true, "least_direct_gap_eV": 4.66, "density_g_per_cm3": 4.19, "volume_Å3_per_atom": 10.37, "magnetic_order": "none", "formation_energy_with_spin_orbit_eV_per_atom": -2.692, "band_gap_with_spin_orbit_eV": 4.66, "least_direct_gap_with_spin_orbit_eV": 4.66, "dimensions_of_bonding": 3, "is_polar": false, "nearest_neighbours_Å": {"Sn–O": 2.04, "Mg–O": 2.13}, "neighbours": {"Mg": "6 O (2 at 2.13 and 4 at 2.14 Å) [MgO₆ octahedron, angles 85 to 95°]", "Sn": "6 O at 2.04 Å [SnO₆ octahedron]", "O1": "6 Mg at 2.13 Å", "O2": "1 Sn at 2.04 Å and 4 Mg at 2.14 Å"}, "shortest_distances_of_other_pairs_Å": {"Mg–Mg": 3.02, "Mg–Sn": 3.02}, "lowest_mixture_of_other_formulas": [{"formula": "MgO", "space_group": "Fm-3m", "share_of_atoms": 0.533, "formation_energy_eV_per_atom": -2.973, "structure_is_from": "the Materials Project"}, {"formula": "Mg2SnO4", "space_group": "P4_122", "share_of_atoms": 0.467, "formation_energy_eV_per_atom": -2.511, "structure_is_from": "Alexandria"}], "energy_above_that_mixture_meV_per_atom": 64}, "structure": {"cell": {"a": 8.537}, "sites": [["Mg", "24d", 0, 0.25, 0.25], ["Sn", "4a", 0, 0, 0], ["O", "8c", 0.25, 0.25, 0.25], ["O", "24e", 0.2391, 0, 0]], "relaxed_in": "r²SCAN", "before_relaxation": {"source": "a guess, made by putting other elements into a known structure and scaling its cell", "space_group": "Fm-3m", "cell": {"a": 8.617}, "sites": [["Mg", "24d", 0, 0.25, 0.25], ["Sn", "4a", 0, 0, 0], ["O", "8c", 0.25, 0.25, 0.25], ["O", "24e", 0.228, 0, 0]]}}, "notes_on_the_results": {"notes": ["Through its 6 O, Mg shares edges with 8 Mg and 2 Sn, and corners with 6 Mg (Mg–O–Mg 175 to 180°). Through its 6 O, Sn shares edges with 12 Mg.", "No moments survive from a start with parallel spins.", "The band gap is direct, at Γ. The valence bands are as high at X, to within 0.01 eV."]}, "run_times": {"relaxation_and_ground_state": ["The learned potential PET-MAD, first guess at the structure, which DFT may not use (15 atoms): 12 s on 4 vCPUs (AMD EPYC).", "r²SCAN single point, 3 runs (15 atoms): from 4 s (6×6×6 k-mesh) to 6 s (4×4×4 k-mesh, spin-polarised) on 4 vCPUs (AMD EPYC), summing to 15 s.", "r²SCAN relaxation (15 atoms, 4×4×4 k-mesh, 5 steps): 5 s on 4 vCPUs (AMD EPYC).", "r²SCAN single point with band energies, 2 runs (15 atoms, 4×4×4 k-mesh): 5 s (bands at 11 k-points) and 7 s (bands at 32 k-points) on 4 vCPUs (AMD EPYC).", "r²SCAN+SOC single point with band energies (15 atoms, 4×4×4 k-mesh, bands at 6 k-points): 8 s on 4 vCPUs (AMD EPYC).", "Together these used 3.5 vCPU-minutes."]}}